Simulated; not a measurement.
{"formula": "Au3Al", "space_group": "Immm", "property": "plasma frequency and Fermi velocity", "method": {"name": "r²SCAN", "program": "The DFT code and BoltzTraP2 26.3.1", "known_error": "In our tests on 28 metals, its plasma frequencies missed the measured ones by 13% in the median and were mostly too high, most of all in the magnets Fe and FeSn, at 1.7 and 2.6 times the measured."}, "notes": ["BoltzTraP2 interpolated the bands from 3449 irreducible k-points. The sums over the Fermi surface are at 300 K, without spin–orbit coupling. The plasma frequency is Drude's, unscreened. All electrons are taken to have one mean free path λ, which isn't calculated. Correlations that make electrons heavier are left out."], "caution": "The crystal's structure or ground state is in some doubt; see the notes after the results.", "structure": {"cell": {"a": 3.561, "b": 4.282, "c": 8.845}, "sites": [["Au", "2a", 0, 0, 0], ["Au", "4j", 0.5, 0, 0.2812], ["Al", "2c", 0.5, 0.5, 0]], "relaxed_in": "r²SCAN", "starting_structure": "a calculated one from the Alexandria database"}, "values": {"plasma_frequency_eV": 6.61, "rms_fermi_velocity_1e5_m_per_s": 11.3, "resistivity_times_mean_free_path_1e-16_ohm_m2": 13.3, "lowest_plasma_frequency_eV": 5.28, "highest_plasma_frequency_eV": 7.3, "resistivity_times_mean_free_path_along_best_axis_1e-16_ohm_m2": 11.5, "resistivity_times_mean_free_path_along_worst_axis_1e-16_ohm_m2": 18.7}, "ground_state": {"method": "r²SCAN", "program": "dft", "energy_above_hull_meV_per_atom": 37, "magnetic_order": "none"}, "notes_on_the_results": {"notes": ["The plasma frequency is 7.30 eV along b, 7.08 along a and 5.28 along c, with a root mean square of 6.61. On their own k-mesh, these sums have 0.22 states per eV and atom at the Fermi level.", "The resistivity times λ is 11.5 × 10⁻¹⁶ Ω m² along b, 11.7 along a and 18.7 along c, with a harmonic mean of 13.3.", "The remaining notes are on the crystal's structure and ground state.", "Another structure of this formula, one built by analogy with a form of Ag₃Al, in space group R3, lies 8 meV per atom below the crystal."]}, "run_times": {"this_property": ["r²SCAN single point with band energies, 5 runs (4 atoms, 768 k-points): from 7 s (bands at 202 k-points) to 15 s (bands at 320 k-points) on 4 vCPUs (AMD EPYC), summing to 50 s.", "r²SCAN single point with band energies, 3 runs (4 atoms, 768 k-points): from 9 s (bands at 1,268 k-points) to 11 s (bands at 1,724 k-points) on 16 vCPUs (AMD EPYC), summing to 30 s.", "BoltzTraP2, band interpolation and Boltzmann transport, 3 runs (4 atoms, 3 bands): from 5 s (202 irreducible k-points) to 10 s (1,268 irreducible k-points) on 4 vCPUs (AMD EPYC), summing to 20 s.", "BoltzTraP2, band interpolation and Boltzmann transport (4 atoms, 3 bands, 3,449 irreducible k-points): 2.0 min on 32 vCPUs (Intel Xeon).", "Together these used 78 vCPU-minutes."]}}